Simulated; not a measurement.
{"formula": "Tl2TiO3", "space_group": "Pnma", "property": "band gap under pressure", "method": {"name": "r²SCAN, from cells of slightly less and more volume with the shape and atoms relaxed, at 0 K", "program": "dft", "known_error": "In our tests of r²SCAN on nine mostly stiff crystals without moments, the gap's dE/d ln V was on average 1.0 eV from the measured one and its dE/dP 7 meV per GPa, though a soft crystal's error per GPa can be many times that."}, "notes": ["The slopes leave out spin–orbit coupling, which can change them.", "The remaining notes are on the crystal's structure and ground state.", "The gap in r²SCAN is typically 20 to 30% too narrow, by our tests.", "With spin–orbit coupling a gap in r²SCAN is usually too narrow, so it needn't be nearer the real one than the gap without."], "caution": "Some of these results are doubtful; see the notes after them.", "values": {"gap_slope_with_pressure_meV_per_GPa": null, "gap_slope_with_log_volume_eV": null, "least_direct_gap_slope_with_log_volume_eV": null, "hydrostatic_bulk_modulus_GPa": 25.3}, "structure": {"cell": {"a": 12.559, "b": 3.793, "c": 9.744}, "sites": [["Tl", "4c", 0.1019, 0.25, 0.1393], ["Tl", "4c", 0.1538, 0.25, 0.7628], ["Ti", "4c", 0.4037, 0.25, 0.9645], ["O", "4c", 0.0546, 0.25, 0.4617], ["O", "4c", 0.3036, 0.25, 0.0937], ["O", "4c", 0.3448, 0.25, 0.7938]], "relaxed_in": "r²SCAN", "starting_structure": "a calculated one from the Materials Project"}, "ground_state": {"method": "r²SCAN", "program": "dft", "energy_above_hull_meV_per_atom": 0, "band_gap_eV": 2.36, "band_gap_with_spin_orbit_eV": 2.26, "magnetic_order": "none"}, "notes_on_the_results": {"notes": ["With 2% less and more volume (steps of 0.02 in ln V), and the shape and atoms relaxed, the pressure changes by +0.57 and −0.44 GPa, which is a bulk modulus of 25.3 GPa. Each 1% of volume changes a by 0.36%, b by 0.27% and c by 0.38%.", "The r²SCAN gap changes by +53 meV when squeezed and by −95 meV when stretched. Those make no single slope. The squeezed side alone gives a dE/d ln V of −2.64 eV and the stretched side −4.75, and neither counts as a result.", "The least direct gap changes by +87 meV when squeezed and by −112 meV when stretched. Those make no single slope. The squeezed side alone gives a dE/d ln V of −4.35 eV and the stretched side −5.58, and neither counts as a result."]}, "run_times": {"this_property": ["r²SCAN relaxation in a fixed cell, 8 runs (24 atoms, 84 k-points): from 13 s (1 step) to 55 s (7 steps) on 16 vCPUs (AMD EPYC), summing to 4.0 min.", "r²SCAN single point with band energies, 3 runs (24 atoms, 20 k-points, bands at 30 k-points): 10 to 11 s each on 16 vCPUs (AMD EPYC), summing to 31 s.", "Together these used 72 vCPU-minutes."]}}